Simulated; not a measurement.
{"material": "amorphous Zr₀.₆La₀.₄O₁.₈ on GaN", "family": "amorphous insulators on GaN and silicon carbide", "design": {"channel": "GaN", "host": "Zr", "guest": "La", "share": 0.4, "nitrogen": 0}, "what": "one cell of amorphous Zr₀.₆La₀.₄O₁.₈", "formula": "La14Zr21O63", "method": "Quenched from the melt with the learned potential PET-MAD, which also gave the vibrations, and relaxed with its cell in r²SCAN (our DFT code). The gap with vibrations is from one snapshot, so its difference from the gap at rest is noisy. A gap is at Γ. It passes over one filled level for every 20 anions, and up to as many empty ones that are spread over fewer than ten atoms. The optical permittivity is from r²SCAN in VASP.", "check_against_measurements": {"summary": "Barriers for holes were compared with 18 photoemission values from three groups, mostly of simple oxides on GaN. A change of insulator within one group's values was 0.63 eV off, against 1.03 eV for predicting no change, but among the metal oxides alone it was hardly better than predicting no change. Barriers for electrons failed the same check (1.6 eV off, no better than no change), and oxynitrides, the interface's own dipole and the other properties are unchecked.", "properties": {"barrier for holes": {"bar": "missed, with an error in a change of 0.63 eV, where 0.5 was allowed and predicting no change gives 1.03", "least_change_taken_as_resolved": "0.65 eV"}}, "failed": {"barrier for electrons": "an error in a change of 1.63 eV, against a bar of 0.50 and 1.60 for predicting no change"}}, "known_limit": "Against 12 measured cases on GaN and SiC, ten of this method's conduction edges were within about 0.8 eV, as often high as low. MgO's was about 3 eV too low, and that of an oxide of Al and Ti 1.5 eV too high. So a change in the barrier for electrons between insulators was no better than predicting none.", "caveats": ["By our own rule, a cell is partly crystallised if its cations' strongest Bragg peak is over half a perfect crystal's. Glassy ones have 0.15 to 0.4 of it, and some lie between.", "The hybrid's gaps of these glasses can miss those of real films by about 2 eV either way. Silica's is 9.9 eV against a measured 8.9 (Afanas'ev and Stesmans, 2000), and MgO's barriers on GaN are 2.3 eV for holes and 0.1 for electrons, against a measured 1.2 and 2.8 (Supardan and colleagues, 2019)."], "quench_ps": 13.8, "partly_crystallised": false, "density_g_cm3": 5.706, "optical_permittivity_zz": 4.449, "gap_ev": {"r2scan": 4.311, "hse06": 5.396, "dielectric_dependent_pbe0": 5.923, "dielectric_dependent_pbe0_with_vibrations": 5.569}, "cations": {"La": {"anions_around": 7.5, "median_bond_angstrom": 2.503}, "Zr": {"anions_around": 6.095, "median_bond_angstrom": 2.111}}, "largest_force_left_ev_angstrom": 0.051, "structure_from_learned_potential": {"lattice_angstrom": [[11.212, 0.0, 0.0], [0.0, 11.212, 0.0], [0.0, 0.0, 11.212]], "sites_fractional": [["O", 0.1414, 0.3528, 0.9054], ["La", 0.7756, 0.8565, 0.7639], ["Zr", 0.6416, 0.0861, 0.0994], ["La", 0.8335, 0.4694, 0.6904], ["O", 0.0837, 0.6676, 0.0463], ["O", 0.926, 0.4929, 0.0153], ["O", 0.0047, 0.9194, 0.202], ["La", 0.22, 0.9161, 0.7644], ["La", 0.3421, 0.1649, 0.5945], ["Zr", 0.5858, 0.6092, 0.8636], ["O", 0.4588, 0.835, 0.2129], ["O", 0.8255, 0.3425, 0.8723], ["Zr", 0.8579, 0.4759, 0.3676], ["Zr", 0.4221, 0.4955, 0.1112], ["O", 0.5357, 0.2537, 0.6085], ["O", 0.2086, 0.7118, 0.8033], ["O", 0.8267, 0.1004, 0.1661], ["O", 0.8546, 0.7905, 0.3283], ["Zr", 0.5242, 0.955, 0.3356], ["O", 0.3261, 0.3158, 0.4371], ["Zr", 0.7538, 0.7342, 0.4774], ["La", 0.6459, 0.723, 0.1472], ["O", 0.8551, 0.7282, 0.0891], ["O", 0.4282, 0.8532, 0.6988], ["O", 0.8785, 0.593, 0.5108], ["Zr", 0.9518, 0.2295, 0.2446], ["O", 0.64, 0.514, 0.0316], ["O", 0.6677, 0.2472, 0.0256], ["O", 0.1194, 0.9281, 0.5767], ["Zr", 0.2605, 0.7112, 0.9763], ["O", 0.2436, 0.79, 0.1603], ["O", 0.2797, 0.5477, 0.217], ["Zr", 0.575, 0.4828, 0.3651], ["O", 0.4795, 0.5361, 0.5074], ["O", 0.1139, 0.758, 0.3611], ["O", 0.1207, 0.1151, 0.8357], ["La", 0.3618, 0.2222, 0.2509], ["O", 0.9459, 0.8349, 0.8729], ["O", 0.1475, 0.5069, 0.5428], ["O", 0.3431, 0.7517, 0.4635], ["O", 0.4761, 0.0509, 0.4849], ["Zr", 0.1494, 0.3563, 0.4448], ["O", 0.6685, 0.01, 0.9324], ["O", 0.2705, 0.5333, 0.9719], ["O", 0.463, 0.0553, 0.0261], ["La", 0.2967, 0.2085, 0.9239], ["O", 0.3832, 0.0711, 0.7865], ["O", 0.6059, 0.7881, 0.8706], ["La", 0.9663, 0.1328, 0.6016], ["O", 0.9935, 0.5882, 0.7622], ["O", 0.5491, 0.117, 0.2515], ["Zr", 0.0019, 0.7288, 0.2072], ["O", 0.584, 0.8025, 0.4389], ["O", 0.4921, 0.6119, 0.2516], ["O", 0.3822, 0.8542, 0.9468], ["O", 0.6329, 0.0141, 0.6986], ["O", 0.4494, 0.5955, 0.7338], ["O", 0.3336, 0.0046, 0.2925], ["La", 0.1452, 0.9625, 0.3724], ["O", 0.7145, 0.5977, 0.3216], ["O", 0.7146, 0.0117, 0.4204], ["O", 0.5098, 0.381, 0.2368], ["O", 0.2269, 0.102, 0.0958], ["O", 0.8243, 0.3605, 0.2182], ["Zr", 0.934, 0.6586, 0.9293], ["Zr", 0.64, 0.1104, 0.5502], ["Zr", 0.3205, 0.9515, 0.1005], ["Zr", 0.488, 0.4261, 0.6537], ["O", 0.1456, 0.1977, 0.5281], ["La", 0.0578, 0.7071, 0.5552], ["Zr", 0.7761, 0.3982, 0.0424], ["O", 0.9892, 0.5575, 0.2692], ["La", 0.6907, 0.1963, 0.8184], ["O", 0.1299, 0.2953, 0.2666], ["La", 0.0039, 0.9997, 0.999], ["O", 0.7717, 0.6253, 0.8468], ["La", 0.1882, 0.4972, 0.7619], ["O", 0.777, 0.2063, 0.6151], ["O", 0.8672, 0.8299, 0.5762], ["Zr", 0.5052, 0.9458, 0.856], ["O", 0.886, 0.1066, 0.8215], ["O", 0.6228, 0.4383, 0.7684], ["O", 0.6751, 0.9249, 0.2016], ["O", 0.3394, 0.338, 0.0807], ["O", 0.6589, 0.6941, 0.6313], ["O", 0.1748, 0.9001, 0.9739], ["Zr", 0.8375, 0.9673, 0.2908], ["O", 0.3431, 0.3475, 0.7232], ["O", 0.9858, 0.2426, 0.0634], ["O", 0.7072, 0.41, 0.4598], ["Zr", 0.4774, 0.7273, 0.5879], ["Zr", 0.3364, 0.7069, 0.2909], ["La", 0.1186, 0.4464, 0.0997], ["O", 0.9596, 0.0873, 0.3693], ["O", 0.4619, 0.6428, 0.0049], ["O", 0.9585, 0.3327, 0.4167], ["O", 0.9966, 0.3255, 0.7007], ["Zr", 0.9936, 0.2565, 0.8675]]}, "structure_after_r2scan": {"lattice_angstrom": [[11.306, 0.16, -0.034], [0.16, 11.349, -0.031], [-0.034, -0.031, 11.044]], "sites_fractional": [["O", 0.1404, 0.3515, 0.9061], ["La", 0.769, 0.8526, 0.7669], ["Zr", 0.6418, 0.0932, 0.0985], ["La", 0.8343, 0.4661, 0.6854], ["O", 0.0842, 0.6697, 0.0498], ["O", 0.926, 0.4933, 0.0157], ["O", 0.9981, 0.9164, 0.1989], ["La", 0.2256, 0.9163, 0.7656], ["La", 0.3473, 0.1693, 0.598], ["Zr", 0.5865, 0.6112, 0.8613], ["O", 0.4632, 0.836, 0.2046], ["O", 0.828, 0.3429, 0.8702], ["Zr", 0.8628, 0.4813, 0.3681], ["Zr", 0.426, 0.4937, 0.1076], ["O", 0.5426, 0.2533, 0.6082], ["O", 0.2086, 0.7117, 0.803], ["O", 0.8225, 0.1059, 0.1696], ["O", 0.8388, 0.7911, 0.3176], ["Zr", 0.5251, 0.9572, 0.3304], ["O", 0.3223, 0.3182, 0.4413], ["Zr", 0.7501, 0.7383, 0.4744], ["La", 0.6542, 0.7264, 0.1468], ["O", 0.8548, 0.7288, 0.084], ["O", 0.4288, 0.8522, 0.6992], ["O", 0.8771, 0.5996, 0.5121], ["Zr", 0.9515, 0.2311, 0.2477], ["O", 0.6441, 0.5173, 0.0284], ["O", 0.6685, 0.2519, 0.0227], ["O", 0.1145, 0.9285, 0.5822], ["Zr", 0.2595, 0.7106, 0.9776], ["O", 0.2435, 0.7972, 0.1751], ["O", 0.2889, 0.5573, 0.2113], ["Zr", 0.5837, 0.4832, 0.3623], ["O", 0.4816, 0.5367, 0.5005], ["O", 0.0849, 0.7634, 0.373], ["O", 0.1204, 0.1138, 0.8356], ["La", 0.3614, 0.2236, 0.2552], ["O", 0.9449, 0.8305, 0.8679], ["O", 0.1413, 0.5029, 0.5466], ["O", 0.3353, 0.7542, 0.4616], ["O", 0.4758, 0.0514, 0.4834], ["Zr", 0.1447, 0.352, 0.4516], ["O", 0.6678, 0.0136, 0.932], ["O", 0.2674, 0.5332, 0.9687], ["O", 0.4622, 0.0527, 0.0276], ["La", 0.2945, 0.2062, 0.9279], ["O", 0.3808, 0.0692, 0.788], ["O", 0.6045, 0.7885, 0.8817], ["La", 0.9737, 0.1215, 0.6045], ["O", 0.9957, 0.5833, 0.7622], ["O", 0.5488, 0.1204, 0.2529], ["Zr", 0.9954, 0.7291, 0.2106], ["O", 0.5756, 0.7963, 0.4277], ["O", 0.5035, 0.6094, 0.2434], ["O", 0.3795, 0.8535, 0.9462], ["O", 0.6272, 0.0109, 0.701], ["O", 0.4515, 0.5967, 0.7282], ["O", 0.3372, 0.0052, 0.2926], ["La", 0.1477, 0.9516, 0.3725], ["O", 0.7196, 0.5957, 0.3185], ["O", 0.7094, 0.9973, 0.4206], ["O", 0.5123, 0.3803, 0.2387], ["O", 0.2282, 0.1028, 0.0979], ["O", 0.8227, 0.3633, 0.2215], ["Zr", 0.9348, 0.6556, 0.9273], ["Zr", 0.6391, 0.1026, 0.5501], ["Zr", 0.3194, 0.9504, 0.1014], ["Zr", 0.4926, 0.4262, 0.6497], ["O", 0.1508, 0.1906, 0.5291], ["La", 0.0502, 0.7096, 0.5702], ["Zr", 0.7786, 0.3984, 0.0415], ["O", 0.991, 0.5566, 0.2686], ["La", 0.698, 0.1952, 0.814], ["O", 0.1279, 0.2984, 0.2684], ["La", 0.9986, 0.994, 0.9928], ["O", 0.7734, 0.6282, 0.8428], ["La", 0.1938, 0.4958, 0.7638], ["O", 0.7804, 0.1882, 0.6095], ["O", 0.8602, 0.832, 0.5761], ["Zr", 0.5046, 0.9472, 0.8618], ["O", 0.8893, 0.107, 0.8274], ["O", 0.6258, 0.4411, 0.7659], ["O", 0.6754, 0.9312, 0.1939], ["O", 0.3399, 0.3397, 0.0821], ["O", 0.6546, 0.7033, 0.6304], ["O", 0.1739, 0.897, 0.9764], ["Zr", 0.8363, 0.9699, 0.2894], ["O", 0.3519, 0.3501, 0.726], ["O", 0.981, 0.2452, 0.0652], ["O", 0.7142, 0.4218, 0.4722], ["Zr", 0.4744, 0.7268, 0.5858], ["Zr", 0.3552, 0.7088, 0.2885], ["La", 0.1219, 0.4501, 0.1035], ["O", 0.9601, 0.0847, 0.3703], ["O", 0.4557, 0.6372, 0.9952], ["O", 0.957, 0.3333, 0.4184], ["O", 0.9944, 0.3182, 0.6976], ["Zr", 0.996, 0.2572, 0.8685]]}, "run_times": ["r²SCAN and HSE06 on the channel's crystal in our DFT code (4 atoms): 11 s on 16 vCPUs (Intel Xeon).", "melt, quench and vibrations of the glass with PET-MAD, 6 runs (98 atoms): 708 to 824 s each on 4 vCPUs (Intel Xeon).", "r²SCAN relaxation of the glass in our DFT code, 6 runs (98 atoms): 171 to 575 s each on 16 vCPUs (AMD EPYC, Intel Xeon).", "levels of the glass in our DFT code, once with HSE06 and twice with dielectric-dependent PBE0, 6 runs (98 atoms): 228 to 655 s each on 16 vCPUs (AMD EPYC, Intel Xeon).", "melt and quench of the insulator on the channel with PET-MAD, 10 runs (275 atoms): 872 to 2,039 s each on 16 vCPUs (AMD EPYC, Intel Xeon).", "r²SCAN relaxation of the stack in our DFT code, 10 runs (365 atoms): 329 to 587 s each on 16 vCPUs (AMD EPYC)."]}